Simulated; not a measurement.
{"formula": "Rb2LiGaCl6", "space_group": "P-3m1", "property": "orbital make-up of the electronic states", "method": {"name": "r²SCAN+rVV10, with Löwdin's projections of the states", "program": "our DFT code", "known_error": "In our tests on 61 crystals, our DFT code and VASP agreed within 0.05 eV on a centre and 1 point on a share nine times in ten, but another choice of orbitals often changes a share by 10 to 60% of itself, and typically moves a centre by 0.1 eV, or by 0.3 for an early metal's d and 0.7 for a metal's p."}, "notes": ["Our DFT code projects the states on free atoms' orbitals, made orthogonal by Löwdin's method, and our own script averages over energy, so counts and shares are approximate.", "A shell's centre is the mean energy of the middle 80% of its filled states, over all its element's atoms, and its marks are the means around their 10% and 90% points. Its count includes its share of the bonds, so a formally empty shell has one too.", "Energies are from the valence-band top, and states are counted down to −17 eV. A shell may have gaps between its marks, so its centre is a mean and needn't be a level. Weight in a distant band can pull a mark far out, and the centre too.", "The shares of the highest filled and the lowest empty state are means over any states that are degenerate with them. Those within 0.3 eV can differ, since a flatter band nearby can outweigh that state.", "The rest of the states lies in shells that aren't named, such as most elements' outer s, or in no orbital, as between the atoms. Most metals' empty p shells aren't projected on, so their neighbours' counts and shares take in part of that weight.", "These states are calculated without spin–orbit coupling, which would split Rb 4p.", "The remaining notes are on the crystal's structure and ground state.", "The gap of a halide in r²SCAN+rVV10 is typically 25 to 35% too narrow, by our tests."], "values": {"filled_shells": {"Rb 4p": {"electrons_per_atom": 6.0, "centre_eV": -8.64, "lower_mark_eV": -8.7, "upper_mark_eV": -8.6}, "Ga 4s": {"electrons_per_atom": 0.9, "centre_eV": -6.97, "lower_mark_eV": -14.5, "upper_mark_eV": -5.2}, "Ga 4p": {"electrons_per_atom": 1.6, "centre_eV": null, "lower_mark_eV": null, "upper_mark_eV": -2.8}, "Cl 3p": {"electrons_per_atom": 5.6, "centre_eV": -1.39, "lower_mark_eV": -3.3, "upper_mark_eV": -0.4}}, "shares_within_0.3_eV_of_the_valence_band_top_percent": {"Cl 3p": 99, "the rest": 1}, "shares_within_0.3_eV_of_the_conduction_band_bottom_percent": {"Ga 4s": 47, "Cl 3p": 34, "the rest": 19}, "shares_of_the_highest_filled_state_percent": {"Cl 3p": 100}, "shares_of_the_lowest_empty_state_percent": {"Ga 4s": 42, "Cl 3p": 31, "the rest": 27}}, "structure": {"cell": {"a": 6.919, "c": 5.946}, "sites": [["Rb", "2d", "1/3", "2/3", 0.2561], ["Li", "1a", 0, 0, 0], ["Ga", "1b", 0, 0, 0.5], ["Cl", "6i", 0.1605, 0.8395, 0.7333]], "relaxed_in": "r²SCAN+rVV10", "starting_structure": "a calculated one from the Alexandria database"}, "ground_state": {"method": "r²SCAN+rVV10", "program": "our DFT code", "energy_above_hull_meV_per_atom": 7, "magnetic_order": "none"}, "notes_on_the_results": {"notes": ["Part of Ga 4p lies far down, among the s bands, which pull its lower mark down to −13.9 eV, and can pull its centre too, which comes out at −7.50 eV, so neither is given as a value.", "The highest energy at which Rb 4p holds most of the states is −8.56 eV, and the next band begins 2.95 eV above that."]}, "run_times": {"this_property": ["Our DFT code, r²SCAN+rVV10 single point with density of states (10 atoms, 5×5×5 k-mesh, 10×10×10 k-mesh for the density of states): 19 s on 16 vCPUs (Intel Xeon)."]}}